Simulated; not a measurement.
{"formula": "C27H29NO6S", "space_group": "P1", "property": "refractive index and optical absorption", "method": {"name": "r²SCAN+rVV10 by independent particles, moved to HSE06's gap, without excitons, local fields, phonons or spin–orbit coupling", "program": "dft", "known_error": "In our tests on three crystals of molecules or rare-gas atoms the refractive index was 6 to 9% too high, partly because their relaxed cells are denser than the measured ones."}, "notes": ["Local fields, which are strong in a molecule or a molecular ion, would lower the index most along its bonds, and can halve the birefringence, though they hardly changed a carbonate's.", "The onsets rest on HSE06's gap, which is too narrow in such crystals, and leave out excitons, which lower a real edge and so take back much of that error, or reverse it. In our two tests, that gap lay 0.3 and 0.4 eV above the measured edge of absorption.", "Coordinates of k are in the reciprocal axes of the conventional cell.", "The remaining notes are on the crystal's structure and ground state.", "In a crystal of molecules, the gap in r²SCAN+rVV10 was typically 35 to 45% narrower than by G₀W₀ in our tests."], "values": {"refractive_index_at_long_wavelengths": 1.71, "electronic_permittivity": 2.92, "refractive_index_at_589_nm": 1.74, "refractive_index_at_589_nm_by_polarisation": {"nearly perpendicular to the ac plane": 1.69, "at 26° from a": 1.73, "at 18° from c": 1.8}, "birefringence_at_long_wavelengths": 0.095, "birefringence_at_589_nm": 0.109, "abbe_number": 31, "onset_of_direct_absorption_at_1_per_μm_eV": 4.42, "onset_above_band_gap_eV": 0.02, "onset_of_direct_absorption_at_10_per_μm_eV": 5.61, "direct_absorption_at_589_nm_per_μm": 0, "efficiency_of_an_ideal_solar_cell_0.5_μm_thick_by_direct_absorption_percent": 0.0}, "structure": {"cell": {"a": 5.665, "b": 8.116, "c": 12.896, "alpha": 89.5, "beta": 79.7, "gamma": 80.24}, "sites": [["C", "1a", 0, 0, 0], ["C", "1a", -0.0041, 0.5889, 0.4776], ["C", "1a", 0.0436, 0.8377, 0.9576], ["C", "1a", 0.0564, 0.5486, 0.2612], ["C", "1a", 0.1405, 0.0393, 0.0826], ["C", "1a", 0.1163, 1.0014, 0.6062], ["C", "1a", 0.2019, 0.4278, 0.3271], ["C", "1a", 0.183, 0.0188, 0.4983], ["C", "1a", 0.2476, 0.2545, 0.2768], ["C", "1a", 0.2524, 0.0558, 0.675], ["C", "1a", 0.3123, 0.2601, 0.1536], ["C", "1a", 0.3662, 0.431, 0.1162], ["C", "1a", 0.3854, 0.0928, 0.4604], ["C", "1a", 0.4537, 0.1298, 0.6359], ["C", "1a", 0.4524, 0.6261, 0.7008], ["C", "1a", 0.5208, 0.1503, 0.528], ["C", "1a", 0.5459, 0.5174, 0.7731], ["C", "1a", 0.5981, 0.6536, 0.6056], ["C", "1a", 0.662, 0.6015, 0.0892], ["C", "1a", 0.6854, 0.0736, 0.8947], ["C", "1a", 0.7278, 0.9113, 0.8539], ["C", "1a", 0.7872, 0.4366, 0.7504], ["C", "1a", 0.8229, 0.1183, 0.966], ["C", "1a", 0.838, 0.5712, 0.5824], ["C", "1a", 0.9102, 0.794, 0.8849], ["C", "1a", 0.9325, 0.4635, 0.6552], ["C", "1a", 1.0003, 0.7195, 0.3148], ["H", "1a", -0.0418, 0.272, 0.1344], ["H", "1a", -0.0407, 0.944, 0.6367], ["H", "1a", 0.0767, 0.9759, 0.1557], ["H", "1a", 0.0816, 0.2006, 0.2982], ["H", "1a", 0.0788, 0.975, 0.4445], ["H", "1a", 0.1195, 0.3996, 0.6365], ["H", "1a", 0.1716, 0.7651, 0.3164], ["H", "1a", 0.1695, 0.6284, 0.4859], ["H", "1a", 0.1819, 0.7451, 0.9834], ["H", "1a", 0.1998, 0.0402, 0.7592], ["H", "1a", 0.332, 0.9834, 0.0575], ["H", "1a", 0.2656, 0.6904, 0.7185], ["H", "1a", 0.3736, 0.4703, 0.3332], ["H", "1a", 0.3731, 0.4336, 0.0306], ["H", "1a", 0.4795, 0.1717, 0.1259], ["H", "1a", 0.4306, 0.496, 0.8471], ["H", "1a", 0.5595, 0.1735, 0.6889], ["H", "1a", 0.5265, 0.7385, 0.5492], ["H", "1a", 0.5624, 0.7147, 0.1324], ["H", "1a", 0.6274, 0.6062, 0.0082], ["H", "1a", 0.5424, 0.1661, 0.8721], ["H", "1a", 0.6758, 0.2093, 0.4967], ["H", "1a", 0.6206, 0.8753, 0.7989], ["H", "1a", 0.8558, 0.5929, 0.0877], ["H", "1a", 0.7917, 0.2459, 0.9963], ["H", "1a", 0.8624, 0.3519, 0.8063], ["H", "1a", 0.8835, 0.8079, 0.2741], ["H", "1a", 0.8851, 0.5029, 0.2593], ["H", "1a", 0.9445, 0.6672, 0.8533], ["O", "1a", 0.0532, 0.4269, 0.4286], ["O", "1a", 0.1808, 0.5653, 0.1566], ["O", "1a", 0.4734, 0.9479, 0.2741], ["O", "1a", 0.591, 0.4544, 0.1386], ["O", "1a", 0.7055, 0.1719, 0.3042], ["O", "1a", 0.8685, 0.7069, 0.4187], ["N", "1a", 0.1283, 0.2177, 0.0986], ["S", "1a", 0.4788, 0.1072, 0.3228]], "relaxed_in": "r²SCAN+rVV10", "starting_structure": "a measured one from the Crystallography Open Database"}, "ground_state": {"method": "r²SCAN+rVV10", "program": "dft", "energy_above_hull_meV_per_atom": 219, "magnetic_order": "none"}, "notes_on_the_results": {"notes": ["Every transition is moved up by 1.02 eV, which makes the least direct gap 4.42 eV, as in HSE06. The band gap in HSE06 is 4.39 eV, and without phonons nothing is absorbed between the two.", "The transition across r²SCAN+rVV10's least direct gap, at the zone-boundary point k = (0.5, 0, 0.5), is weak: its Kane energy 2|p|²/m is 0.25 eV, as a mean over polarisations. The first transition at that point whose mean Kane energy is 1 eV or more lies 1.22 eV higher.", "Some polarisation reaches 1 per μm at 4.42 eV, and at 5.19 eV all of them do, a spread of 0.77 eV. The first polarisation lies at 16° from c and the last at 41° from b, 72° apart. In between, the strongest absorption falls back to 0.00 per μm, at 4.76 eV.", "Up to 11 eV, the mean ε₂, smoothed by 0.1 eV, has peaks of 0.38 at 4.5 eV and 5.8 at 6.3 eV.", "The remaining notes are on the crystal's structure and ground state.", "Its volume ends 6% smaller than in the measured structure from which it began. The calculation leaves out thermal and zero-point expansion."]}, "run_times": {"this_property": ["HSE06 single point with band energies (64 atoms, 12 k-points, bands at 6 k-points): 1.7 min on 16 vCPUs (Intel Xeon).", "r²SCAN+rVV10 single point with independent-particle optics (64 atoms, 30 k-points, 238 bands, k·p interpolation between the k-points): 68 s on 16 vCPUs (Intel Xeon).", "r²SCAN+rVV10 single point with independent-particle optics (64 atoms, 30 k-points, 1 k-point for the optics, 87 empty bands): 61 s on 16 vCPUs (Intel Xeon).", "Together these used 62 vCPU-minutes."]}}